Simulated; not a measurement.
{"property": "energy of a planar fault", "host": "InP", "host_structure": "wurtzite", "fault": "inversion domain boundary of Holt's type on (1 0 -1 0)", "series": ["The inversion domain boundary of Holt's type on (1 0 -1 0) in wurtzite crystals", "Planar faults in wurtzite InP"], "definition": "The energy is the excess over the perfect crystal, for each unit of the fault's area. The two elements change places across the boundary, so that as built like atoms bond, as many of each. As it relaxed, its two sides moved 0.5 Å sideways from the ideal structure's.", "method": "r²SCAN, with plane waves and PAW, in a periodic cell of 64 atoms with no vacuum, and two boundaries in its 58 Å. The learned potential PET-MAD relaxed 4 shaken starts, and 4 in cells doubled in the plane. r²SCAN relaxed the ideal structure, the potential's lowest and a shake of the best, with the atoms and the cell's third vector free. No atom was added or removed. The plane waves faded out smoothly about a cutoff of 360 eV, with Gaussian smearing of 0.01 eV, and energies are taken to zero width. It was relaxed on 7×4×1 k-points, and its energy is on 11×7×1. The DFT code's search for lower electronic states ran on each final structure, and included magnetic ones. HSE06, PBEsol and LDA repeated it as single points on r²SCAN's structures, at 300, 300 and 300 eV. The structures were scaled by 0.995 for PBEsol and 0.986 for LDA, which brings the pure host to that functional's own volume. HSE06 took the coarser mesh, and its energies add r²SCAN's change from that to the finer one. TASK gave band edges alone. There is no spin–orbit coupling, and no vibration or temperature. Neighbours are listed out to 3.12 Å, or to 1.22 times the nearest one's distance if that is more.", "known_errors": "Boundaries of this sort haven't been checked against measurements. Cells half as long again moved 14 faults' energies by 1.2 mJ/m² (0.5%) on average, and at most by 9 (2.5%). A search with about three times the starts changed none of 19 boundaries drawn at random.", "fault_energy_mJ_per_m2": {"r2SCAN": 471, "HSE06": 467, "PBEsol": 387, "LDA": 382}, "agreement": "The methods agree on the sign. They span 89, or 21% of their mean size.", "band_edges": {"about": "These are one-electron levels of the repeated cell, with no exciton. Each shift is from the perfect crystal's edge, aligned by the atoms' potentials midway between faults, and a narrowing over the gap means that the bands overlap. r²SCAN looked for the edges at the crystal's valleys and along lines of the plane's zone, and the other functionals took its best k-points, which are in the cell's first two reciprocal vectors. A share is a level's within 4 Å of a fault's middle, where 25% of the atoms lie. A level that the fault binds weakly or repels depends on the faults' spacing. A shift away from the gap comes from the repetition, and a lone fault has none. Against 12 measured falls of an exciton's energy at stacking faults, HSE06's narrowing had a median error of 23% (0.03 eV). It was within 15% for six of seven faults in 4H-SiC and 78% too large for the (4,1) fault, and 31 to 52% too small in GaN, ZnO and GaAs. Other boundaries' levels weren't checked. Cells half as long again moved five narrowings by 0.02 eV (14%) on average, and more than doubled 3C-SiC's, which is polar.", "HSE06": {"perfect_gap_eV": 1.414, "narrowing_eV": 0.345, "last_filled_level": {"shift_eV": 0.287, "share_near_a_fault": 0.53, "k_in_the_plane": [0.05, 0.0]}, "first_empty_level": {"shift_eV": -0.058, "share_near_a_fault": 0.25, "k_in_the_plane": [0.0, 0.0]}}, "r2SCAN": {"perfect_gap_eV": 1.1, "narrowing_eV": 0.336, "last_filled_level": {"shift_eV": 0.268, "share_near_a_fault": 0.52, "k_in_the_plane": [0.05, 0.0]}, "first_empty_level": {"shift_eV": -0.068, "share_near_a_fault": 0.26, "k_in_the_plane": [0.0, 0.0]}}, "TASK": {"perfect_gap_eV": 1.904, "narrowing_eV": 0.485, "last_filled_level": {"shift_eV": 0.356, "share_near_a_fault": 0.57, "k_in_the_plane": [0.05, 0.0]}, "first_empty_level": {"shift_eV": -0.129, "share_near_a_fault": 0.31, "k_in_the_plane": [0.0, 0.0]}}, "agreement_on_the_narrowing": "The methods agree on the sign. They span 0.149, or 38% of their mean size."}, "at_the_fault_r2SCAN": {"energy_for_each_cell_of_the_plane_meV": 838.8, "area_of_that_cell_ang2": 28.54, "on_the_coarser_mesh_mJ_per_m2": 471, "expansion_along_the_normal_ang": 0.057, "nearest_inequivalent_atoms": [{"element": "In", "height_ang": -4.92, "neighbours_ang": "1 P at 2.523, 2 P at 2.549, 1 P at 2.571", "bader_charge_e": 0.98}, {"element": "P", "height_ang": -4.74, "neighbours_ang": "3 In at 2.572, 1 In at 2.583", "bader_charge_e": -0.98}, {"element": "P", "height_ang": -2.54, "neighbours_ang": "1 In at 2.523, 1 In at 2.552, 2 In at 2.558", "bader_charge_e": -0.98}, {"element": "In", "height_ang": -2.31, "neighbours_ang": "1 P at 2.552, 1 P at 2.583, 2 P at 2.604", "bader_charge_e": 0.97}, {"element": "In", "height_ang": -1.25, "neighbours_ang": "2 P at 2.558, 1 P at 2.615, 1 In at 2.737", "bader_charge_e": 0.68}, {"element": "P", "height_ang": -1.08, "neighbours_ang": "1 P at 2.222, 2 In at 2.604, 1 In at 2.615", "bader_charge_e": -0.66}]}, "starts_on_the_coarser_mesh_r2SCAN": [{"start": "the ideal structure", "atoms": 64, "energy_mJ_per_m2": 471, "sideways_move_from_the_ideal_ang": 0.48, "ended": "as the one given"}, {"start": "the potential's lowest", "atoms": 64, "energy_mJ_per_m2": 471, "sideways_move_from_the_ideal_ang": 0.48}, {"start": "a shake of the best", "atoms": 64, "energy_mJ_per_m2": 471, "sideways_move_from_the_ideal_ang": 0.48}], "perfect_crystal_r2SCAN": {"space_group": "P6_3mc (186)", "unstrained_cell_to_which_the_indices_refer": {"a_ang": 4.169, "b_ang": 4.169, "c_ang": 6.846, "alpha": 90.0, "beta": 90.0, "gamma": 120.0}, "bulk_modulus_at_fixed_shape_and_sites_GPa": 68, "unstrained_gap_eV": 1.1, "atoms": [{"element": "In", "neighbours_ang": "3 P at 2.556, 1 P at 2.564", "bader_charge_e": 0.98}, {"element": "P", "neighbours_ang": "3 In at 2.556, 1 In at 2.564", "bader_charge_e": -0.98}]}, "structure_r2SCAN": {"space_group": "Pbam (55)", "cell_ang": [[4.169, 0.0, 0.0], [0.0, 6.845, 0.0], [0.0, 0.0, 57.881]], "atoms_ang": ["In 0.000 6.596 1.174", "P 0.000 4.032 1.119", "In 2.084 3.172 2.320", "P 2.084 0.609 2.383", "In 2.084 6.596 4.797", "P 2.084 4.032 4.721", "In 0.000 3.171 5.915", "P 0.000 0.607 6.017", "In 0.000 6.590 8.438", "P 0.000 4.030 8.309", "In 2.084 3.171 9.498", "P 2.084 0.607 9.677", "In 2.084 6.552 12.098", "P 2.084 4.009 11.878", "In 0.000 3.277 13.167", "P 0.000 0.667 13.329", "P 0.000 7.021 15.496", "In 0.000 4.410 15.658", "P 2.084 3.678 16.948", "In 2.084 1.136 16.727", "P 2.084 7.081 19.148", "In 2.084 4.516 19.328", "P 0.000 3.657 20.517", "In 0.000 1.097 20.388", "P 0.000 7.080 22.809", "In 0.000 4.517 22.910", "P 2.084 3.655 24.104", "In 2.084 1.092 24.029", "P 2.084 7.079 26.442", "In 2.084 4.515 26.506", "P 0.000 3.655 27.707", "In 0.000 1.091 27.651", "P 0.000 7.078 30.059", "In 0.000 4.514 30.115", "P 2.084 3.656 31.324", "In 2.084 1.092 31.260", "P 2.084 7.078 33.662", "In 2.084 4.514 33.738", "P 0.000 3.658 34.957", "In 0.000 1.094 34.856", "P 0.000 7.080 37.249", "In 0.000 4.520 37.379", "P 2.084 3.658 38.618", "In 2.084 1.093 38.438", "P 2.084 7.101 40.818", "In 2.084 4.558 41.039", "P 0.000 3.598 42.270", "In 0.000 0.988 42.108", "In 0.000 6.700 44.599", "P 0.000 4.089 44.437", "In 2.084 3.129 45.668", "P 2.084 0.586 45.888", "In 2.084 6.594 48.269", "P 2.084 4.029 48.089", "In 0.000 3.168 49.328", "P 0.000 0.607 49.457", "In 0.000 6.594 51.851", "P 0.000 4.030 51.749", "In 2.084 3.173 52.969", "P 2.084 0.610 53.045", "In 2.084 6.595 55.446", "P 2.084 4.031 55.383", "In 0.000 3.173 56.592", "P 0.000 0.610 56.648"]}, "run_times": ["r²SCAN relaxation of the perfect crystal, in the DFT code (4 atoms): 10 s on 8 vCPUs (AMD EPYC).", "a search of a boundary's structures on the learned potential PET-MAD (64 atoms): 67 s on 16 vCPUs (AMD EPYC).", "r²SCAN relaxation of a fault, with single points of it and of the perfect crystal, in the DFT code (64 atoms): 508 s on 16 vCPUs (AMD EPYC).", "HSE06 single points on r²SCAN's structures, in the DFT code (64 atoms): 670 s on 16 vCPUs (Intel Xeon).", "PBEsol search for the perfect crystal's volume, in the DFT code (4 atoms): 5 s on 8 vCPUs (AMD EPYC).", "PBEsol single points on r²SCAN's structures, in the DFT code (64 atoms): 296 s on 16 vCPUs (Intel Xeon).", "LDA search for the perfect crystal's volume, in the DFT code (4 atoms): 5 s on 8 vCPUs (AMD EPYC).", "LDA single points on r²SCAN's structures, in the DFT code (64 atoms): 244 s on 16 vCPUs (Intel Xeon).", "TASK single points on r²SCAN's structures, in the DFT code (64 atoms): 619 s on 16 vCPUs (AMD EPYC)."]}